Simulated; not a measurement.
{"reaction": "[V(OH)₂(H₂O)₄]⁺ + H⁺ + e⁻ ⇌ [V(OH)(H₂O)₅]⁺", "what": "Reduction of V(III) with only water's ligands, at a net charge of +1, to V(II), with a proton for each electron", "about": "An equilibrium in water at 25 °C and infinite dilution, of the sort that decides what wet etches, cleans and polishes dissolve and keep in solution. A complex here has one central atom, and is given in its lowest form found, with whatever number of bound waters that has. Ions and ligands are crossed to fill series, so many of these species would really precipitate, polymerise or react further, or form too slowly to be seen, and none of that is considered.", "series": ["Reduction of M(III) with only water's ligands, at a net charge of +1, to M(II), with a proton for each electron", "Reduction of V(III) with only water's ligands, at a net charge of q, to V(II), with a proton for each electron"], "method": {"solvent": "There are two models of the water, both inside a continuum. The fuller one gives each solute 12 explicit outer waters, beyond any that are bound to its centre. The other has no outer waters. The continuum has no hydrogen bonds, and hydrates small or highly charged ions too weakly, so without outer waters a reaction that neutralises charge is often too favourable by many powers of ten.", "structures": "The learned potential OrbMol-v2, with a cheap continuum and corrections from DFT, searched the number of bound waters, the donors, the protons' places, the shape and the conformation. The lowest forms were then relaxed in B3LYP-D4 by PySCF, in C-PCM water with SMD's radii, with def2-SVP on H to F, def2-TZVP on heavier atoms (less the main groups' f functions), and diffuse functions on N, chalcogens and halogens. They were ranked by their free energy in ωB97M-V, the main method, less 8 kJ/mol for each bound water, which is our estimate of its gain from outer waters. The lowest was given outer waters, as were any close second and any likely form with one or two more bound waters, which may last only among outer ones. The lowest of those was then taken, by that method and the potential's vibrations, or by DFT's own where those were in doubt. It's used in every method. The model with no outer waters uses the form from which that cluster was begun, which needn't be its own lowest. Except under its clusters, a species is described below as it is with no outer waters.", "outer_waters": "The learned potential searched about 250 arrangements of the outer waters on that form, and B3LYP-D4 relaxed the whole of the likeliest cluster in which the solute keeps its protons and ligands. Its vibrations are from one-sided differences of DFT's forces, less the potential's estimate of their anharmonic error. A solute X has the chemical potential of X(H₂O)₁₂, less that of (H₂O)₁₂ at a twelfth of the liquid's concentration. One minimum so stands for the liquid's many arrangements. Bound waters may come off as it relaxes, which leaves more than 12 outer ones, and those further ones are subtracted at water's own chemical potential. The solute's conformation isn't searched again among the waters, so it may keep an inner hydrogen bond that they would really open. A free ligand, or an ion with only water's ligands, usually has the mean of two or three independent searches. Any CCSD(T) value with outer waters is ωB97M-V's, plus what CCSD(T) changes in the reaction without them, in which each proton is for this counted as H₃O⁺ less H₂O. There is none if a species has another form among the waters.", "free_energies": "All methods share the terms for nuclear motion: a rigid rotor with B3LYP-D4's unscaled harmonic vibrations, from differences of its forces, with Grimme's free-rotor entropy for modes under about 100 cm⁻¹. Small imaginary wavenumbers, which waters' nearly free turns often give, count as real. The terms include the spin's multiplicity and the symmetry number, which for a complex and its clusters is that of its donors on the nearest ideal polyhedron, halved if it's chiral and its ligand isn't. A linear complex has the whole molecule's, if that is larger. Other forms, conformers and orbital degeneracy aren't counted. Solutes are at 1 mol/L, and water is the pure liquid.", "stand_ins": "So it searched again, with a closed-shell element standing in for the centre, for the outer waters of [V(OH)(H₂O)₅]⁺. DFT relaxed both results with the real element, and the second was taken if it was clearly lower or a new form.", "energies": "Final energies are single points by PySCF, in the def2-TZVPD basis with density fitting, in SMD's continuum of water at 25 °C, with SMD18's radii for Br and I and at least 2 Å for each metal. Elements past Kr have def2's scalar-relativistic core potentials, and there is no other relativity, no spin–orbit coupling and no counterpoise correction. The second continuum is C-PCM, with 1.2 times the van der Waals radii (1.32 Å for H, and at least 2.4 Å for metals) and no surface tensions. The values in a vacuum are on the same structures. There most ions with two or more negative charges don't bind their last electrons, which only the basis holds in. Open shells are unrestricted. Several fillings of the centre's open shell were tried where its levels lie close.", "water": "With outer waters, a water molecule's chemical potential is the step from (H₂O)₁₂ to (H₂O)₁₃, by the means of about 16 searches of each. Without them, it's that of one molecule in the continuum, at 55.34 mol/L.", "electrons": "The electron is at the standard hydrogen electrode, with H₂ gas at 1 bar calculated in the same method.", "properties": "Charges, spins and Wiberg's bond orders are of ωB97M-V's orbitals in SMD, in intrinsic atomic orbitals that are built on the free atoms' Hartree–Fock orbitals. The frontier levels are that calculation's too, where the lowest empty one is often a diffuse state, and the dipole is about the centre of mass.", "tests": "Of 464 species that were searched again with twice the starts, 13 came out over 14 kJ/mol lower with outer waters, which is 2.5 powers of ten in a constant, and 13 as much higher. The largest fall was 25 kJ/mol. Of 925 searches of outer waters on ions that had several, 1 ended over 25 kJ/mol above their middle one, or the lower of two. Such a stray is left out, but wouldn't be noticed in a complex with a ligand, which nearly always has only one. In 189 reactions with no outer waters, ωB97M-V/def2-QZVPPD was 2.9 kJ/mol from the main method on average (4.2% of their free energies' mean size). In 189 reactions with no outer waters, ωB97M-V by Psi4 was 0.9 kJ/mol from the main method on average (1.3% of their free energies' mean size).", "runs": "The runs below include those on rival forms, whose warnings needn't apply to the forms that are used."}, "results": [{"model": "with 12 outer waters", "equation": "[V(OH)₂(H₂O)₄]⁺ + H⁺ + e⁻ ⇌ [V(OH)(H₂O)₅]⁺", "known_error": "Against 76 potentials that were measured, or follow from measured constants, ωB97M-V's values with 12 outer waters were 0.20 V off on average (34% of their mean size), with a mean error of +0.12. The other methods' average misses were: PBE0-D3(BJ) 0.19, r²SCAN-D4 0.31, CCSD(T) 0.08 (on 12). Between like-charged cases that differ only in the ion or the ligand, the 104 changes were off by 35% of their measured mean size, and 96% of the 83 of 0.2 V or more had the right sign. Within one oxidation state, the 46 changes were off by 14% of their measured mean size, and 100% of the 35 of 0.2 V or more had the right sign. The check of ωB97M-V, whose marks were 0.3 V, 50% and 85%, was passed. For the 6 with this case's charges, the mean error was +0.16, with a standard deviation of 0.28. For the 4 with this ion, the mean error was +0.07. For the 47 with only water's ligands, the mean error was +0.14, with a standard deviation of 0.27.", "scatter": "Independent searches of one solute's outer waters scatter by about 6 kJ/mol, which here is a standard deviation of about 0.05 in the value.", "standard potential against the hydrogen electrode, in V": {"ωB97M-V": -0.25, "PBE0-D3(BJ)": -0.27, "r²SCAN-D4": -0.59}, "agreement": "The 3 methods agree in sign, and span 0.34, or 136% of ωB97M-V's value. They share the structures and the model of the water, whose errors aren't in that spread."}, {"model": "with no outer waters", "equation": "[V(OH)₂(H₂O)₄]⁺ + H⁺ + e⁻ ⇌ [V(OH)(H₂O)₅]⁺", "known_error": "Against 76 potentials that were measured, or follow from measured constants, ωB97M-V's values with no outer waters were 0.47 V off on average (83% of their mean size), with a mean error of +0.43. The other methods' average misses were: PBE0-D3(BJ) 0.36, r²SCAN-D4 0.27, LC-ωPBE-D3(BJ) 0.44, CCSD(T) 0.29 (on 12). Between like-charged cases that differ only in the ion or the ligand, the 104 changes were off by 29% of their measured mean size, and 99% of the 83 of 0.2 V or more had the right sign. Within one oxidation state, the 46 changes were off by 18% of their measured mean size, and 100% of the 35 of 0.2 V or more had the right sign. The check of ωB97M-V, whose marks were 0.3 V, 50% and 85%, was missed. For the 6 with this case's charges, the mean error was +0.26, with a standard deviation of 0.21. For the 4 with this ion, the mean error was +0.40. For the 47 with only water's ligands, the mean error was +0.43, with a standard deviation of 0.37.", "standard potential against the hydrogen electrode, in V": {"ωB97M-V": -0.3, "PBE0-D3(BJ)": -0.38, "r²SCAN-D4": -0.72, "LC-ωPBE-D3(BJ)": -0.25}, "agreement": "The 4 methods agree in sign, and span 0.47, or 157% of ωB97M-V's value. They share the structures and the model of the water, whose errors aren't in that spread.", "in_another_continuum": {"ωB97M-V in C-PCM": -0.3}}], "change_per_unit_of_pH_V": -0.059, "free_energy's_parts_kJ_per_mol, with H₂ as the reductant": {"ωB97M-V energy in a vacuum": 11.3, "ωB97M-V SMD solvation": 0.7, "B3LYP-D4 nuclear motion, with spin and symmetry": 17.3, "total with no outer waters": 29.2, "ωB97M-V change to the model with outer waters": -5.3, "total with 12 outer waters": 23.9}, "species": [{"species": "[V(OH)₂(H₂O)₄]⁺", "spin": "triplet", "spins_tried": ["triplet"], "ωB97M-V_⟨S²⟩": 2.009, "coordination_number": 6, "shape": "octahedral", "opposite_each_other": ["H₂O and H₂O", "H₂O and OH", "H₂O and OH"], "bonds_to_the_centre": [{"donor": "OH", "B3LYP-D4_lengths_Å": [1.863, 1.864], "ωB97M-V_bond_orders": [0.78, 0.77]}, {"donor": "H₂O", "B3LYP-D4_lengths_Å": [2.121, 2.125, 2.174, 2.183], "ωB97M-V_bond_orders": [0.28, 0.28, 0.23, 0.23]}], "ωB97M-V_charges_e": {"V": 1.43, "OH, on average": -0.52, "H₂O, on average": 0.15}, "ωB97M-V_spin_on_the_centre": 2.0, "most_positive_proton": {"on": "O", "ωB97M-V_charge_e": 0.439, "B3LYP-D4_bond_length_Å": 0.971}, "ωB97M-V_levels_eV": {"highest filled": -9.166, "lowest empty": 0.456}, "ωB97M-V_dipole_D": 8.99, "ωB97M-V_SMD_solvation_energy_kJ_per_mol": -361.5, "B3LYP-D4_zero_point_energy_kJ_per_mol": 327.9, "symmetry_number": 2, "searched": {"relaxations by the learned potential": 396, "constitutions ranked by DFT": 16, "forms that DFT began to relax": 12}, "other_forms": [{"form": "[V(OH)₂(H₂O)₃]⁺", "spin": "triplet", "shape": "trigonal bipyramidal", "donors": {"OH": 2, "H₂O": 3}, "free_energy_above_it_with_no_outer_waters_kJ_per_mol": {"ωB97M-V": 5.2, "PBE0-D3(BJ)": -0.3, "r²SCAN-D4": 5.0, "LC-ωPBE-D3(BJ)": 0.6}}], "B3LYP-D4_harmonic_wavenumbers_cm⁻¹": "100i 85 105 114 130 132 141 152 176 179 196 215 219 290 315 322 351 362 377 410 422 432 438 554 578 595 605 625 627 707 723 1570 1582 1586 1593 3743 3745 3747 3750 3776 3778 3816 3818 3820 3824", "B3LYP-D4_atoms_Å": "V 0.000 0.000 0.000; O 0.125 -1.664 0.830; O 1.679 0.746 1.164; O 0.090 2.134 -0.451; O -1.359 0.571 1.525; O 1.456 -0.503 -1.463; O -1.301 -0.177 -1.323; H -2.204 0.061 -1.058; H -1.833 -0.156 1.962; H 0.788 -2.264 0.455; H 1.466 1.389 1.860; H 2.312 -0.045 -1.410; H 0.969 2.537 -0.537; H -0.392 2.380 -1.258; H 2.191 0.048 1.603; H 1.169 -0.415 -2.387; H -2.039 1.222 1.284", "its_clusters_with_outer_waters": [{"hydrogen_bonds_given_to_the_outer_waters": 9, "hydrogen_bonds_taken_from_them": 4, "ωB97M-V_charge_on_them_e": 0.34, "B3LYP-D4_bonds_to_the_centre_Å": {"OH": [1.895, 1.898], "H₂O": [2.082, 2.11, 2.131, 2.176]}, "ωB97M-V_chemical_potential_less_that_with_no_outer_waters_kJ_per_mol": -32.5}, {"hydrogen_bonds_given_to_the_outer_waters": 8, "hydrogen_bonds_taken_from_them": 3, "ωB97M-V_charge_on_them_e": 0.34, "B3LYP-D4_bonds_to_the_centre_Å": {"OH": [1.892, 1.899], "H₂O": [2.088, 2.105, 2.11, 2.195]}, "ωB97M-V_chemical_potential_less_that_with_no_outer_waters_kJ_per_mol": -29.9}, {"hydrogen_bonds_given_to_the_outer_waters": 9, "hydrogen_bonds_taken_from_them": 6, "ωB97M-V_charge_on_them_e": 0.25, "B3LYP-D4_bonds_to_the_centre_Å": {"OH": [1.89, 1.911], "H₂O": [2.103, 2.118, 2.126, 2.167]}, "ωB97M-V_chemical_potential_less_that_with_no_outer_waters_kJ_per_mol": -30.7}], "the_first_cluster's_B3LYP-D4_atoms_Å": "V 0.000 0.000 0.000; O -0.207 -1.624 0.961; O 1.245 0.769 1.481; O 0.401 1.990 -0.782; O -1.726 0.742 0.961; O 1.769 -0.665 -0.984; O -1.008 -0.345 -1.567; H -1.935 -0.067 -1.509; H -1.784 0.582 1.945; H 0.471 -2.292 0.762; H 0.906 1.390 2.172; H 2.601 -0.221 -0.677; H 1.310 2.334 -0.557; H 0.352 2.031 -1.777; H 1.934 0.165 1.863; H 1.771 -0.587 -1.975; H -1.794 1.720 0.881; O 3.157 -0.974 2.258; H 2.902 -1.192 3.189; H 2.933 -1.771 1.725; O -0.357 -1.784 3.587; H -0.864 -2.580 3.808; H -0.314 -1.753 2.580; O 2.376 -2.958 0.455; H 2.276 -2.308 -0.274; H 2.920 -3.678 0.104; O -1.767 0.563 3.645; H -1.100 1.279 3.703; H -1.261 -0.276 3.765; O 0.408 2.019 -3.473; H 0.950 2.739 -3.829; H 0.914 1.193 -3.661; O 2.855 2.929 -0.196; H 3.386 2.103 -0.108; H 3.255 3.411 -0.936; O -1.226 3.449 0.838; H -0.631 3.149 0.111; H -1.682 4.243 0.522; O 4.043 0.456 0.056; H 3.980 0.031 0.938; H 4.909 0.211 -0.304; O 0.084 2.603 3.113; H 0.600 3.258 3.606; H -0.373 3.096 2.392; O 1.646 -0.434 -3.670; H 0.900 -1.073 -3.828; H 2.379 -0.708 -4.241; O 2.130 -1.609 4.708; H 2.111 -0.871 5.337; H 1.204 -1.677 4.362; O -0.595 -1.897 -3.663; H -0.492 -2.812 -3.360; H -0.807 -1.366 -2.838"}, {"species": "[V(OH)(H₂O)₅]⁺", "spin": "quartet", "spins_tried": ["quartet"], "ωB97M-V_⟨S²⟩": 3.753, "coordination_number": 6, "shape": "octahedral", "opposite_each_other": ["H₂O and H₂O", "H₂O and H₂O", "H₂O and OH"], "bonds_to_the_centre": [{"donor": "OH", "B3LYP-D4_lengths_Å": [2.048], "ωB97M-V_bond_orders": [0.42]}, {"donor": "H₂O", "B3LYP-D4_lengths_Å": [2.184, 2.185, 2.186, 2.186, 2.204], "ωB97M-V_bond_orders": [0.23, 0.23, 0.23, 0.23, 0.21]}], "ωB97M-V_charges_e": {"V": 1.13, "H₂O, on average": 0.12, "OH": -0.75}, "ωB97M-V_spin_on_the_centre": 2.94, "most_positive_proton": {"on": "O", "ωB97M-V_charge_e": 0.431, "B3LYP-D4_bond_length_Å": 0.971}, "ωB97M-V_levels_eV": {"highest filled": -6.987, "lowest empty": 0.433}, "ωB97M-V_dipole_D": 7.64, "ωB97M-V_SMD_solvation_energy_kJ_per_mol": -360.9, "B3LYP-D4_zero_point_energy_kJ_per_mol": 350.3, "symmetry_number": 4, "searched": {"relaxations by the learned potential": 264, "constitutions ranked by DFT": 4, "forms that DFT began to relax": 6}, "B3LYP-D4_harmonic_wavenumbers_cm⁻¹": "76 80 88 103 105 108 113 118 120 123 133 144 154 157 164 279 290 316 336 342 360 380 388 401 407 441 509 520 529 538 546 579 1577 1578 1580 1584 1586 3752 3752 3754 3755 3759 3811 3824 3826 3826 3826 3831", "B3LYP-D4_atoms_Å": "V 0.000 0.000 0.000; O -1.737 -1.279 0.354; O -0.218 0.690 2.082; O 0.274 -0.591 -1.941; O 1.266 -1.639 0.696; O -1.377 1.591 -0.586; O 1.705 1.356 -0.182; H -1.714 -2.150 -0.073; H -0.437 0.017 2.747; H -0.533 -0.841 -2.410; H -1.300 1.887 -1.507; H 1.800 -2.065 0.006; H 2.099 1.384 -1.069; H -2.596 -0.899 0.108; H 0.514 1.198 2.466; H 2.450 1.210 0.422; H 1.885 -1.453 1.420; H -1.371 2.403 -0.055", "its_clusters_with_outer_waters": [{"hydrogen_bonds_given_to_the_outer_waters": 10, "hydrogen_bonds_taken_from_them": 6, "ωB97M-V_charge_on_them_e": 0.19, "B3LYP-D4_bonds_to_the_centre_Å": {"OH": [2.117], "H₂O": [2.168, 2.191, 2.196, 2.197, 2.211]}, "ωB97M-V_chemical_potential_less_that_with_no_outer_waters_kJ_per_mol": -34.1}, {"hydrogen_bonds_given_to_the_outer_waters": 10, "hydrogen_bonds_taken_from_them": 5, "ωB97M-V_charge_on_them_e": 0.2, "B3LYP-D4_bonds_to_the_centre_Å": {"OH": [2.119], "H₂O": [2.163, 2.185, 2.189, 2.19, 2.193]}, "ωB97M-V_chemical_potential_less_that_with_no_outer_waters_kJ_per_mol": -38.3}, {"hydrogen_bonds_given_to_the_outer_waters": 11, "hydrogen_bonds_taken_from_them": 7, "ωB97M-V_charge_on_them_e": 0.14, "B3LYP-D4_bonds_to_the_centre_Å": {"OH": [2.112], "H₂O": [2.186, 2.193, 2.194, 2.2, 2.207]}, "ωB97M-V_chemical_potential_less_that_with_no_outer_waters_kJ_per_mol": -36.5}], "the_first_cluster's_B3LYP-D4_atoms_Å": "V 0.000 0.000 0.000; O -1.809 -1.221 0.201; O -0.466 0.877 1.975; O 0.380 -0.776 -1.933; O 1.126 -1.502 1.085; O -1.122 1.618 -0.974; O 1.813 1.237 -0.081; H -1.728 -2.168 -0.094; H -1.033 0.268 2.508; H -0.368 -0.565 -2.510; H -0.650 2.041 -1.741; H 1.471 -2.333 0.669; H 2.204 1.184 -0.986; H -2.540 -0.826 -0.335; H 0.278 1.174 2.553; H 2.481 0.874 0.551; H 1.909 -1.076 1.505; H -1.320 2.347 -0.340; O 3.146 0.115 1.997; H 2.783 0.768 2.636; H 4.109 0.018 2.184; O -1.416 3.298 1.155; H -2.230 3.677 1.517; H -1.248 2.458 1.645; O 1.393 3.710 1.148; H 0.418 3.792 1.149; H 1.558 2.916 0.592; O 1.659 2.022 3.289; H 1.604 2.412 4.174; H 1.627 2.774 2.644; O -1.531 -3.793 -0.566; H -0.814 -3.728 -1.246; H -2.310 -4.119 -1.042; O 0.280 2.754 -2.991; H -0.154 2.723 -3.857; H 1.039 2.125 -3.057; O 0.587 -3.309 -2.178; H 0.528 -2.279 -2.132; H 0.728 -3.553 -3.104; O 2.203 0.845 -2.724; H 1.526 0.107 -2.505; H 2.901 0.457 -3.270; O -2.143 -1.041 2.921; H -3.032 -0.748 3.172; H -2.190 -1.214 1.950; O -3.509 0.298 -1.302; H -2.711 0.876 -1.349; H -3.656 -0.009 -2.210; O 2.137 -3.772 -0.034; H 1.805 -4.561 0.421; H 1.628 -3.729 -0.884; O 5.850 -0.225 2.416; H 6.074 -0.534 3.308; H 6.358 0.595 2.310"}], "run_times": ["a search by a learned potential (OrbMol-v2, with a cheap continuum), with single points by B3LYP-D4 in C-PCM water in PySCF, 3 runs (3 to 20 atoms): 18 to 210 s each on 8 vCPUs (AMD EPYC).", "relaxation of the likeliest forms by B3LYP-D4 in C-PCM water, in PySCF, 4 runs (17 to 18 atoms): 147 to 716 s each on 8 vCPUs (AMD EPYC, Intel Xeon).", "a search by a learned potential (OrbMol-v2, with a cheap continuum), with single points and forces by B3LYP-D4 in C-PCM water in PySCF, 3 runs (17 to 20 atoms): 201 to 306 s each on 8 vCPUs (AMD EPYC, Intel Xeon).", "relaxation of the likeliest forms by B3LYP-D4 in C-PCM water, in PySCF (3 atoms): 17 s on 4 vCPUs (AMD EPYC).", "vibrations by B3LYP-D4 in C-PCM water, in PySCF, 2 runs (2 to 3 atoms): 5 to 7 s each on 4 vCPUs (AMD EPYC).", "def2-TZVPD single points in PySCF, in four functionals in SMD water, and in ωB97M-V also in C-PCM and a vacuum, 8 runs (2 to 18 atoms): 5 to 403 s each on 4 vCPUs (AMD EPYC, Intel Xeon).", "vibrations by B3LYP-D4 in C-PCM water, in PySCF, 3 runs (14 to 18 atoms): 177 to 298 s each on 16 vCPUs (Intel Xeon).", "a search of outer waters by a learned potential (OrbMol-v2, with a cheap continuum), 6 runs (53 to 54 atoms): 723 to 1,214 s each on 32 vCPUs (AMD EPYC).", "relaxation with outer waters by B3LYP-D4 in C-PCM water, in PySCF, 9 runs (53 to 54 atoms): 686 to 1,148 s each on 16 vCPUs (AMD EPYC, Intel Xeon).", "vibrations with outer waters by B3LYP-D4 in C-PCM water, in PySCF, 18 runs (53 to 54 atoms): 1,354 to 3,436 s each on 32 vCPUs (AMD EPYC, Intel Xeon).", "def2-TZVPD single points in PySCF, in three functionals in SMD water, 6 runs (53 to 54 atoms): 1,316 to 1,802 s each on 16 vCPUs (AMD EPYC, Intel Xeon).", "a search of outer waters by a learned potential (OrbMol-v2, with a cheap continuum), with a closed-shell stand-in for the centre, 3 runs (54 atoms): 790 to 1,366 s each on 32 vCPUs (AMD EPYC, Intel Xeon).", "relaxation by B3LYP-D4 in C-PCM water, in PySCF (2 atoms): 17 s on 4 vCPUs (AMD EPYC)."]}